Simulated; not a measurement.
{"material": "amorphous In₉₄W₆ oxide", "family": "amorphous oxide semiconductors", "design": {"base": "In", "second": "W", "second_percent": 6, "third": null, "third_percent": 0, "fourth": null, "fourth_percent": 0}, "nominal_atomic_percent": {"In": 36.29, "O": 61.39, "W": 2.32}, "method": "One cell of this glass, which learned potentials quenched from the melt and DFT then relaxed. One cell's values scatter about the glass's. Springs kept the hot anions from pairing. So fast a quench leaves more disorder than a real glass has, and the composition may really crystallise or unmix. VASP then calculated the cells in r²SCAN+rVV10 at one k-point, without spin. A cell counts as relaxed if no force is over 0.15 eV/Å. A learned potential proposes how the ions follow a strain or a field, and directions in which it slides are pinned. That can leave one cell's modulus a fifth too high. The moduli are Voigt's averages, an upper bound. Neighbours are counted within 1.32 times the cation's usual distance to its three nearest anions, and their means are over the cations. The mean bond length averages each kind of bond's median. The formation energy is from the elements' crystals and molecules, whose runs had their own cutoff and k-meshes, with no correction. The electrons' responses are plain r²SCAN's. ε∞ is from our DFT code, by perturbation theory on a 3×3×3 mesh, with the cells as VASP had relaxed them. The ions' part of κ is VASP's, with Born charges from a finite field at one k-point. The spectrum is VASP's, of independent electrons on a 3×3×3 mesh, with the empty bands raised by HSE06's shift. Tauc's line is fitted where α is 30,000 to 200,000 per cm, and no gap is given where it ends well below the cells' lowest transitions. The index is at 633 nm, from our DFT code's ε∞, with that spectrum's dispersion.", "check_against_measurements": {"summary": "Against measurements on dense films and bulk glasses of oxides and oxynitrides, this method's mean error, and its root-mean-square error in a change, were: density 1% low and 5% (45 cases); Young's modulus 18% low and 21% (29 cases); index 1% high and 3% (34 cases); dielectric constant κ 3% low and 37% (76 cases); Tauc gap 13% low and 23% (31 cases, and 1 with no value). Over amorphous materials of all sorts, they were 1% high and 2% for 50 bond lengths, and 1% high and 13% for 53 coordination numbers. No formation energy or thermal conductivity was compared. Those cases had ε∞ from VASP's finite field at one k-point, so the index and κ with our DFT code's ε∞ haven't been compared with measurements.", "properties": {"density": {"bar": "met", "least_change_taken_as_resolved": "12%"}, "Young's modulus": {"bar": "missed, with an error in a change of 21% (23% among films), against a bar of 11% and 64% for predicting no change", "least_change_taken_as_resolved": "26%"}, "refractive index": {"bar": "missed, with an error in a change of 4.1% among films, against a bar of 3.5% and 19% for predicting no change", "least_change_taken_as_resolved": "7%"}, "dielectric constant κ": {"bar": "missed, with an error in a change of 37% (45% among films), against a bar of 15% and 90% for predicting no change", "least_change_taken_as_resolved": "57%"}, "mean bond length": {"bar": "missed, with an error in a change of 2.7% among films, against a bar of 2% and 22% for predicting no change", "least_change_taken_as_resolved": "4%"}, "mean coordination number": {"bar": "missed, with an error in a change of 13% (15% among films), against a bar of 10% and 69% for predicting no change", "least_change_taken_as_resolved": "17%"}}}, "atoms_in_the_cell": {"In": 36, "O": 60, "W": 2}, "density_g_per_cm3": 7.001, "youngs_modulus_gpa": 105.94, "mean_coordination": 5.579, "mean_bond_length_angstrom": 2.14, "formation_energy_ev_per_atom": -1.818, "static_dielectric_constant": 15.904, "refractive_index": 2.206, "bulk_modulus_gpa": 97.901, "shear_modulus_gpa": 40.14, "electronic_dielectric_constant": 4.563, "hse06_gap_between_levels_at_gamma_ev": 2.385, "failures": [], "structure_from_the_learned_potential": {"cubic_cell_side_angstrom": 10.936, "positions_angstrom": {"In": [[8.744, 6.097, 2.879], [1.255, 0.241, 2.896], [9.765, 8.525, 9.776], [5.677, 6.173, 5.118], [5.657, 2.611, 10.88], [1.813, 9.855, 7.39], [0.424, 0.39, 10.612], [1.243, 5.165, 3.764], [7.795, 0.115, 0.502], [2.909, 1.992, 8.715], [7.296, 1.694, 3.328], [4.235, 3.233, 4.192], [3.897, 6.935, 1.995], [2.73, 8.441, 4.473], [8.407, 5.905, 8.195], [7.636, 9.035, 6.986], [8.768, 3.824, 5.548], [2.132, 8.407, 10.398], [0.909, 2.376, 5.586], [10.155, 7.48, 5.743], [0.201, 8.213, 2.258], [3.885, 10.43, 1.452], [5.782, 3.116, 7.351], [3.734, 5.08, 9.99], [6.567, 7.549, 10.779], [8.761, 3.417, 10.879], [10.304, 2.919, 2.556], [7.599, 8.99, 3.484], [5.204, 10.45, 9.463], [0.268, 3.652, 8.495], [8.653, 1.744, 8.229], [9.711, 0.223, 5.611], [6.11, 4.674, 2.155], [0.465, 5.387, 0.191], [4.861, 7.42, 7.827], [2.398, 2.705, 1.082]], "O": [[1.219, 4.277, 1.862], [4.536, 5.349, 3.423], [0.901, 9.406, 3.87], [3.425, 9.985, 5.786], [5.415, 4.172, 5.689], [1.903, 3.035, 7.33], [10.533, 6.686, 3.818], [2.752, 6.523, 0.247], [8.352, 6.969, 9.988], [3.587, 0.116, 8.027], [9.8, 4.741, 9.563], [5.92, 1.013, 7.644], [0.846, 6.076, 8.377], [4.094, 8.881, 2.871], [10.097, 2.709, 6.887], [0.534, 1.618, 1.42], [8.153, 1.778, 5.159], [9.628, 10.216, 0.044], [8.692, 10.813, 7.433], [3.505, 5.514, 7.861], [2.068, 6.976, 3.039], [8.958, 8.079, 2.1], [9.329, 5.658, 6.358], [7.735, 4.397, 3.621], [7.718, 3.716, 7.675], [9.36, 8.015, 7.725], [4.618, 3.182, 9.067], [3.907, 7.183, 5.837], [6.88, 4.24, 0.278], [7.525, 1.774, 10.026], [6.741, 6.948, 6.971], [5.374, 0.624, 0.32], [1.243, 8.047, 6.26], [2.83, 8.063, 8.268], [6.229, 10.138, 5.315], [4.587, 1.505, 5.457], [1.566, 5.489, 5.809], [2.236, 3.25, 4.22], [5.322, 6.434, 9.568], [5.616, 9.4, 7.67], [7.208, 7.105, 4.114], [5.949, 6.752, 1.591], [4.087, 9.15, 10.729], [10.557, 3.868, 4.367], [8.936, 9.198, 5.17], [7.137, 10.691, 2.495], [6.977, 9.507, 10.201], [8.576, 2.008, 1.656], [1.772, 3.987, 10.069], [0.214, 7.464, 0.188], [1.526, 9.77, 1.159], [2.457, 1.147, 10.495], [10.729, 1.222, 4.029], [4.152, 3.867, 0.775], [0.727, 0.373, 6.448], [9.643, 4.74, 1.426], [0.778, 9.633, 9.246], [5.61, 2.661, 2.732], [3.106, 1.117, 2.48], [10.272, 2.028, 9.658]], "W": [[4.942, 10.909, 6.305], [2.087, 6.456, 7.194]]}}, "structure_relaxed_by_dft": {"cubic_cell_side_angstrom": 10.901, "positions_angstrom": {"In": [[8.706, 6.078, 2.867], [1.236, 0.265, 2.902], [9.718, 8.515, 9.746], [5.634, 6.126, 5.106], [5.637, 2.595, 10.878], [1.815, 9.838, 7.366], [0.432, 0.396, 10.581], [1.24, 5.165, 3.74], [7.788, 0.122, 0.518], [2.901, 1.991, 8.704], [7.277, 1.699, 3.333], [4.202, 3.177, 4.123], [3.878, 6.922, 1.98], [2.707, 8.426, 4.456], [8.372, 5.877, 8.174], [7.621, 8.991, 6.962], [8.727, 3.815, 5.535], [2.129, 8.385, 10.365], [0.891, 2.384, 5.56], [10.126, 7.45, 5.723], [0.165, 8.21, 2.244], [3.872, 10.41, 1.461], [5.757, 3.11, 7.325], [3.736, 5.059, 9.955], [6.573, 7.534, 10.774], [8.723, 3.412, 10.828], [10.255, 2.935, 2.538], [7.501, 8.946, 3.48], [5.205, 10.412, 9.441], [0.272, 3.634, 8.454], [8.606, 1.723, 8.192], [9.678, 0.204, 5.577], [6.085, 4.67, 2.147], [0.466, 5.386, 0.168], [4.853, 7.391, 7.816], [2.384, 2.711, 1.083]], "O": [[1.208, 4.289, 1.838], [4.49, 5.325, 3.406], [0.866, 9.392, 3.869], [3.418, 9.94, 5.774], [5.392, 4.119, 5.636], [1.914, 3.016, 7.292], [10.494, 6.675, 3.789], [2.733, 6.494, 0.235], [8.337, 6.938, 9.964], [3.599, 0.125, 7.998], [9.784, 4.729, 9.531], [5.937, 1.009, 7.598], [0.862, 6.049, 8.372], [4.107, 8.861, 2.878], [10.06, 2.696, 6.865], [0.529, 1.629, 1.412], [8.097, 1.766, 5.182], [9.622, 10.178, 0.094], [8.693, 10.753, 7.416], [3.515, 5.483, 7.836], [2.049, 6.981, 3.015], [8.88, 8.064, 2.081], [9.325, 5.627, 6.35], [7.709, 4.351, 3.603], [7.689, 3.719, 7.668], [9.345, 7.984, 7.704], [4.616, 3.164, 9.055], [3.874, 7.149, 5.826], [6.853, 4.245, 0.269], [7.488, 1.762, 9.992], [6.719, 6.898, 6.951], [5.362, 0.608, 0.336], [1.241, 8.02, 6.242], [2.823, 8.037, 8.252], [6.214, 10.067, 5.276], [4.594, 1.48, 5.389], [1.55, 5.461, 5.791], [2.206, 3.242, 4.185], [5.321, 6.42, 9.564], [5.609, 9.363, 7.645], [7.188, 7.052, 4.135], [5.944, 6.755, 1.625], [4.092, 9.107, 10.709], [10.512, 3.875, 4.352], [8.894, 9.155, 5.135], [7.108, 10.665, 2.499], [6.997, 9.482, 10.153], [8.539, 2.001, 1.64], [1.784, 3.943, 10.027], [0.208, 7.46, 0.185], [1.545, 9.752, 1.169], [2.479, 1.128, 10.485], [10.644, 1.234, 3.997], [4.138, 3.875, 0.792], [0.742, 0.37, 6.374], [9.597, 4.743, 1.408], [0.776, 9.622, 9.212], [5.599, 2.637, 2.669], [3.099, 1.14, 2.507], [10.24, 2.015, 9.621]], "W": [[4.943, 10.867, 6.277], [2.095, 6.438, 7.169]]}}, "run_times": ["melt and quench on the learned potential PET-MAD-S 1.6, 2 runs (102 atoms): 2,861 to 2,880 s each on 16 vCPUs (Intel Xeon).", "r²SCAN response to a field in our DFT code, 4 runs (98 to 102 atoms): 31 to 33 s each on one H100."]}